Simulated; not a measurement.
{"formula": "CdSnAsP", "space_group": "I2_12_12_1", "property": "point defect", "of": {"defect": "P vacancy"}, "method": {"name": "r²SCAN+rVV10 supercell at one k-point, searched from several starting structures in PBEsol, corrected for its size, and set against HSE06's band edges", "program": "VASP 6.6.1, with our DFT code for the band edges and the permittivity, and pydefect 0.10.1 for the correction", "known_error": "Seven anion vacancies' levels were 0.6 eV from measured ones on average; formation energies were 0.5 eV off for Schottky and Frenkel pairs, nearly all in halides, and a like calculation of neutral oxygen vacancies was 0.8 eV off."}, "notes": ["Charges from +3 to −1 were calculated, in a supercell of 48 atoms whose images lie 11.2 Å apart. There, at one mean-value k-point, away from Γ, VASP relaxed twelve defect structures with PBEsol, and then, with r²SCAN+rVV10, the best at each charge that the defect held. A relaxation stops, often at its first step in the second functional, once it is predicted to gain under 4 meV more in the first or 8 meV in the second, and that gain is counted. One that runs out of steps may have up to 50 meV left. The size correction (after Kumagai and Oba) uses a static permittivity of 13.5 to 14.3 by axis, from our DFT code's perturbation theory with r²SCAN. That functional gives this crystal a direct gap of only 0.42 eV, so the permittivity is a rough one, from a coarse k-mesh that avoids the points of high symmetry."], "caution": "Some of these results are doubtful; see the notes after them.", "values": {"host_band_gap_eV": 0.75, "stable_charges": [0, -1], "transition_levels": [{"charges": "0/-1", "above_valence_band_eV": 0.36, "below_conduction_band_eV": 0.39}], "formation_energy_with_fermi_level_at_valence_band_top_eV": {"0": 1.52, "-1": 1.88}, "formation_energy_with_fermi_level_in_mid_gap_eV": 1.51, "growth_for_these_energies": {"favours_the_defect": "most", "chemical_potentials_from_elements_at_0_K_eV": {"P": -0.33}, "in_equilibrium_with": ["elemental Cd", "elemental Sn", "solid CdSnAs₂ from the Materials Project"]}, "opposite_growth": {"chemical_potentials_from_elements_at_0_K_eV": {"P": -0.06}, "in_equilibrium_with": ["solid SnAs from the Materials Project", "solid CdP₄ from the Materials Project"], "adds_to_formation_energy_eV": 0.27}, "unpaired_electrons": {"0": 1, "-1": 0}}, "structure": {"cell": {"a": 5.967, "b": 6.04, "c": 11.78}, "sites": [["Cd", "4c", 0, 0.25, 0.1157], ["Sn", "4c", 0, 0.25, 0.6237], ["As", "4a", 0.2479, 0, 0.25], ["P", "4b", 0.25, 0.5122, 0]], "relaxed_in": "r²SCAN+rVV10", "starting_structure": "a calculated one, made by putting other elements into a structure from the Materials Project or the Crystallography Open Database and relaxing it with the learned potential PET-OMat"}, "ground_state": {"method": "r²SCAN+rVV10", "program": "our DFT code", "energy_above_hull_meV_per_atom": 4, "magnetic_order": "none"}, "notes_on_the_results": {"notes": ["Aligned by the mean electrostatic potential, HSE06's valence-band top lies 0.19 eV below r²SCAN+rVV10's, and its conduction-band bottom 0.17 eV above r²SCAN+rVV10's, whose gap is 0.39 eV with the supercell's settings. These values leave out spin–orbit coupling, which narrows the ground state's gap by 0.04 eV. Unless it is said below, a deep level stays put while those edges move, so its depth changes by that edge's shift.", "At a charge of 0 the hole has a wide orbital made of the band's own states, so that hole's energy is counted from the valence-band top, and moves with it from r²SCAN to HSE06.", "At a charge of 0, with one unpaired electron and 57% of the atoms' spin on two Sn and two As, its 2 nearest Sn (at first 2.53 Å away) move about 0.45 Å inwards, and its 2 nearest Cd (at first 2.57 Å away) move about 0.35 Å outwards. At a charge of −1, its 2 nearest Sn (at first 2.53 Å away) move about 0.45 Å inwards, and its 2 nearest Cd (at first 2.57 Å away) move about 0.05 Å outwards.", "These energies put the crystal 4 meV per atom above its competing phases of other formulas, which is within the functional's error, so it is taken as level with them, which narrows the chemical potentials' range or fixes them.", "The following capture's numbers are only for information, and aren't settled, since a carrier has a wide orbital, which so small a cell confines. At a charge of 0 the defect can capture an electron from the conduction-band bottom, which frees 0.39 eV. The atoms then move, by 7.2 amu^½ Å in mass-weighted distance, and give 0.18 eV to phonons, so the emission peaks at 0.20 eV. By the forces that set off that motion, the phonons' mean energy is 14 meV, and so the Huang–Rhys factor is 13. That makes the band 0.12 eV wide at half its height in the cold, and 0.23 eV at 300 K. The two states' parabolas cross 0.06 eV up, which is the classical barrier to capture without light. Any error in HSE06's gap passes into these energies.", "These further numbers aren't settled. A state at a charge of +1 isn't counted, since a carrier is too loosely held for this method to be trusted on its energy. If it is counted, then by r²SCAN+rVV10's own states, at +1, 0 and −1, (+1/0) lies 0.12 eV above the valence-band top. A carrier in a wide orbital is counted from its band edge there, and moves with it from r²SCAN to HSE06. The energy of so spread a hole depends on the cell. At its one k-point, the perfect crystal's highest filled level lies 0.14 eV below the valence-band top.", "Another form of this crystal is 2 meV per atom lower, so this one may be unstable to a distortion that this supercell can't hold.", "The remaining notes are on the crystal's structure and ground state.", "In r²SCAN+rVV10, a gap as narrow as this crystal's is often half the real one, or less."]}, "run_times": {"this_property": ["Our DFT code, r²SCAN single point, 2 runs (8 atoms): 11 s (48 k-points) and 15 s (200 k-points) on 4 vCPUs (AMD EPYC).", "Our DFT code, r²SCAN single point with band energies (8 atoms, 135 k-points, bands at 115 k-points): 12 s on 16 vCPUs (AMD EPYC).", "Our DFT code, r²SCAN single point with band energies, 2 runs (8 atoms, bands at 4 k-points): 9 s (5×5×5 k-mesh) and 16 s (135 k-points) on 4 vCPUs (AMD EPYC).", "Our DFT code, HSE06 single point (8 atoms, 75 k-points): 52 s on 16 vCPUs (AMD EPYC).", "Our DFT code, r²SCAN DFPT permittivity and Born charges with their ground state (8 atoms, 48 k-points): 4.8 min on 4 vCPUs (AMD EPYC).", "Our DFT code, r²SCAN DFPT Γ-point phonons with their ground state (8 atoms, 48 k-points): 12 min on 16 vCPUs (AMD EPYC).", "pydefect, finite-size charge corrections, 13 runs: 2 to 3 s each on 4 vCPUs (AMD EPYC), summing to 27 s.", "Its runs, timed or not, include those on the perfect crystal, and any on an element, but not those behind its hull of competing phases."]}}